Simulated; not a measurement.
{"formula": "Pd2SnSb", "space_group": "Pbcm", "property": "plasma frequency and Fermi velocity", "method": {"name": "r²SCAN", "program": "The DFT code and BoltzTraP2 26.3.1", "known_error": "In our tests on 28 metals, its plasma frequencies missed the measured ones by 13% in the median and were mostly too high, most of all in the magnets Fe and FeSn, at 1.7 and 2.6 times the measured."}, "notes": ["BoltzTraP2 interpolated the bands from 5352 irreducible k-points. The sums over the Fermi surface are at 300 K, without spin–orbit coupling. The plasma frequency is Drude's, unscreened. All electrons are taken to have one mean free path λ, which isn't calculated. Correlations that make electrons heavier are left out."], "structure": {"cell": {"a": 8.146, "b": 7.041, "c": 5.669}, "sites": [["Pd", "4c", 0.1233, 0.25, 0], ["Pd", "4c", 0.6264, 0.25, 0], ["Sn", "4d", 0.377, 0.0863, 0.25], ["Sb", "4d", 0.1277, 0.5802, 0.25]], "relaxed_in": "r²SCAN", "starting_structure": "a calculated one from the Alexandria database"}, "values": {"plasma_frequency_eV": 5.55, "rms_fermi_velocity_1e5_m_per_s": 8.12, "resistivity_times_mean_free_path_1e-16_ohm_m2": 13.9, "lowest_plasma_frequency_eV": 5.34, "highest_plasma_frequency_eV": 5.72, "resistivity_times_mean_free_path_along_best_axis_1e-16_ohm_m2": 13.0, "resistivity_times_mean_free_path_along_worst_axis_1e-16_ohm_m2": 15.5}, "ground_state": {"method": "r²SCAN", "program": "dft", "energy_above_hull_meV_per_atom": 0, "magnetic_order": "none"}, "notes_on_the_results": {"notes": ["The plasma frequency is 5.72 eV along b, 5.57 along c and 5.34 along a, with a root mean square of 5.55. On their own k-mesh, these sums have 0.36 states per eV and atom at the Fermi level.", "The resistivity times λ is 13.0 × 10⁻¹⁶ Ω m² along c, 13.4 along b and 15.5 along a, with a harmonic mean of 13.9."]}, "run_times": {"this_property": ["r²SCAN single point with band energies, 19 runs (16 atoms, 144 k-points): from 25 s (bands at 54 k-points) to 2.1 min (bands at 764 k-points) on 16 vCPUs (Intel Xeon), summing to 26 min.", "BoltzTraP2, band interpolation and Boltzmann transport, 5 runs (16 atoms): from 5 s (9 bands, 54 irreducible k-points) to 22 s (10 bands, 1,944 irreducible k-points) on 4 vCPUs (AMD EPYC), summing to 57 s.", "BoltzTraP2, band interpolation and Boltzmann transport (16 atoms, 10 bands, 5,352 irreducible k-points): 90 s on 32 vCPUs (Intel Xeon).", "Together these used 7.8 vCPU-hours."]}}